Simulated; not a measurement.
{"material": "amorphous SiO₂/largely crystalline HfO₂ with an oxide layer of 75% Tl and 25% Lu", "family": "dipole layers between amorphous silica and largely crystalline hafnia", "design": {"dopant": "Tl", "codopant": "Lu", "share": 25}, "added_cations_1e14_per_cm2": {"Lu": 1.81, "Tl": 5.44}, "method": "Learned potentials made this structure. NEP89 quenched the two films, and PET-MAD relaxed them, and then, with every mass set to 25 u, melted the middle of the stack at 5000 K, held it at 3200 K for 4.5 ps, cooled it to 1400 K in 9 ps and then to 100 K, and relaxed it. r²SCAN at 500 eV (PAW, Γ point, dipole correction) then relaxed it for up to 12 steps, towards 0.12 eV/Å. Atoms tagged 0 stayed where the potentials put them, and those tagged 2 moved as one body. The undoped stacks' and crystalline oxides' values were calculated beforehand in the DFT code, with the same PAW files. A threshold shift is the vacuum step of a blank, which is the same stack with a layer of HfO₂, less this stack's.", "check_against_measurements": "This method missed its check: for six elements, differences between mean shifts were 0.32 V off, where 0.25 was allowed and predicting no change gives 0.44. That supports a large change's direction, and not its size. The other quantities are unchecked. No measured shift was compared for Lu. No measured shift was compared for Tl.", "limits": "There is no silicon channel, gate metal or fixed charge, and the layer was put at the interface by hand. The potentials have no explicit long-range electrostatics. PET-MAD's energies favour large dipoles more than r²SCAN's do, so it probably exaggerates differences between layers. The slab's free faces can set its gap. The melt's height is fixed by an assumed volume for each oxide, which the added thickness mostly repeats.", "note": "This is one small glass. Its step scatters from glass to glass by 0.6 to 1.2 V, depending on the layer, so only the mean of many is a prediction. A state's shares are as the DFT code divides it among the atoms, and another division would give other shares.", "zero_of_the_shifts": "The blank only adds HfO₂ to HfO₂, which should shift nothing, yet its vacuum step lies 0.26 ± 0.05 V from that of the stack with no layer, for an unknown cause. So the zero of these shifts is unsure by about that much, and those from the blank were mostly more negative than the measured ones.", "threshold_shift_of_all_cells_V": {"mean": -0.872, "standard_error": 0.071, "cells": 125, "mean_from_the_stack_with_no_layer": -0.607}, "r2SCAN": {"vacuum_step_hafnia_less_silica_eV": -0.091, "slab_gap_eV": 0.48, "highest_filled_state_shares": {"O": 0.35, "Si": 0.64, "Hf": 0.0, "Tl": 0.01, "Lu": 0.0}, "lowest_empty_state_shares": {"O": 0.44, "Si": 0.02, "Hf": 0.03, "Tl": 0.51, "Lu": 0.01}, "threshold_shift_V": -0.825, "largest_force_left_eV_per_angstrom": 0.627, "dopants": {"Lu": {"effective_coordination_number": 5.45, "oxygen_bond_angstrom": 2.22, "share_of_its_oxygens_on_Si": 0.3, "share_of_its_oxygens_on_Hf": 0.7}, "Tl": {"effective_coordination_number": 2.98, "oxygen_bond_angstrom": 2.502, "share_of_its_oxygens_on_Si": 0.38, "share_of_its_oxygens_on_Hf": 0.62}}, "Si_O_Si_bridges": 44, "oxygens_on_one_Si": 6, "O_O_bonds": 0}, "structure_from_the_learned_potentials": {"cell_angstrom": [10.5, 10.5, 30.0], "elements": "O O O O O O O O O O Si O O Si O Si O Si Si Si O O Si O Si Si O O O O O O O O O Si Si Si Si O O O O Si Si Si Si O O O O O O Si O Si Si Si O Si Si O O O Si O O O O O O O O O Hf O O Hf O O O O Hf Hf O Hf Hf O O O O O O O Hf Hf Hf O O O Hf O O O O Hf O O O O O Hf Hf O O O O Hf O O O Hf Hf O O Hf Hf O O O Hf O Hf O O Hf Hf O Hf O Hf O O O O Tl Tl Tl Tl O O Tl O Lu Tl Lu O O", "tags": "11111101011001100110110011000111111010000000110010101101010001010100000021221212222211112112111112211221111222121222221121212211222221111121221111111111111111", "positions_angstrom": [[2.659, 6.59, 12.666], [5.398, 7.236, 13.736], [5.762, 0.246, 10.936], [9.506, 9.85, 11.075], [9.608, 4.988, 11.242], [0.448, 5.378, 13.26], [4.453, 9.65, 7.1], [9.028, 3.402, 13.236], [8.537, 1.467, 6.652], [8.653, 7.383, 10.519], [3.358, 5.386, 11.861], [7.376, 3.233, 5.339], [0.946, 4.693, 7.341], [3.653, 2.599, 12.912], [4.186, 9.55, 12.651], [6.876, 3.673, 9.262], [5.668, 2.308, 6.864], [5.366, 0.211, 12.495], [1.856, 3.178, 10.803], [7.638, 4.477, 6.38], [7.354, 4.872, 10.234], [6.994, 2.129, 9.727], [7.037, 1.801, 6.124], [3.736, 7.984, 9.159], [10.203, 4.171, 12.467], [9.428, 0.898, 10.467], [4.227, 7.091, 6.753], [0.634, 2.072, 6.932], [2.06, 8.692, 7.234], [0.012, 3.356, 15.419], [2.232, 4.742, 10.895], [4.453, 5.9, 10.828], [8.794, 1.346, 15.022], [0.654, 2.999, 11.87], [0.51, 7.639, 11.55], [10.15, 5.696, 7.364], [9.972, 8.389, 10.534], [1.544, 3.213, 7.67], [5.978, 0.838, 9.511], [6.539, 0.26, 5.747], [0.088, 8.867, 9.066], [5.784, 6.479, 8.729], [7.687, 3.846, 7.878], [4.573, 2.698, 7.99], [5.461, 8.391, 12.691], [4.928, 7.151, 9.956], [0.469, 8.68, 7.484], [9.09, 5.178, 6.239], [5.698, 8.026, 11.079], [5.279, 3.87, 8.904], [6.49, 9.679, 13.11], [10.352, 9.984, 6.708], [3.046, 2.248, 11.403], [9.042, 2.935, 14.815], [9.738, 0.863, 8.839], [1.061, 6.883, 12.939], [5.798, 6.813, 7.122], [8.711, 5.784, 10.225], [4.536, 1.378, 8.946], [9.944, 0.983, 7.238], [3.575, 8.362, 7.57], [4.016, 4.215, 12.792], [6.461, 5.6, 6.293], [2.691, 2.334, 14.115], [6.073, 9.755, 6.963], [5.032, 1.69, 13.027], [9.519, 5.755, 8.858], [6.605, 8.215, 6.811], [3.15, 3.108, 7.329], [6.627, 10.364, 8.379], [1.504, 2.949, 9.258], [10.481, 7.232, 6.967], [4.729, 1.444, 22.844], [1.371, 5.655, 19.012], [1.227, 8.165, 24.234], [1.224, 9.419, 22.65], [8.016, 7.506, 19.357], [6.476, 5.58, 23.133], [8.024, 3.884, 15.625], [1.229, 6.693, 22.846], [6.475, 4.206, 24.603], [8.223, 9.421, 22.651], [9.976, 5.582, 23.133], [4.728, 2.913, 24.235], [2.752, 8.203, 20.393], [1.251, 4.254, 20.51], [8.939, 0.525, 16.916], [10.026, 9.374, 16.433], [8.226, 6.696, 22.843], [9.925, 5.432, 21.012], [2.274, 2.673, 20.232], [1.23, 4.168, 22.654], [7.786, 4.743, 18.752], [9.955, 0.133, 20.958], [3.22, 6.579, 19.264], [1.121, 9.458, 20.437], [3.227, 1.546, 18.993], [2.978, 1.766, 24.661], [2.976, 4.207, 24.612], [5.124, 7.616, 19.841], [8.3, 3.94, 20.556], [9.972, 1.767, 24.661], [2.978, 7.017, 24.661], [4.752, 5.576, 18.37], [1.825, 10.448, 18.654], [6.549, 1.201, 19.129], [2.779, 7.676, 17.448], [6.476, 9.457, 24.609], [8.227, 1.449, 22.835], [4.727, 6.696, 22.842], [6.687, 5.34, 21.03], [9.974, 0.331, 23.134], [6.439, 6.172, 19.315], [6.475, 7.015, 24.66], [9.976, 7.017, 24.659], [4.732, 9.42, 22.648], [4.724, 4.168, 22.652], [2.976, 0.331, 23.133], [4.756, 10.465, 18.897], [10.01, 3.44, 19.556], [1.226, 1.444, 22.85], [4.53, 9.374, 20.548], [4.728, 8.165, 24.233], [2.791, 2.546, 17.348], [2.977, 9.458, 24.602], [8.226, 2.915, 24.23], [1.431, 9.178, 17.146], [7.342, 2.282, 20.527], [8.226, 4.173, 22.648], [6.481, 1.764, 24.658], [8.226, 8.166, 24.234], [9.975, 4.209, 24.605], [6.479, 0.328, 23.133], [2.9, 5.463, 20.993], [0.445, 8.341, 18.753], [9.964, 6.689, 19.246], [8.435, 9.306, 20.49], [10.03, 8.098, 20.902], [1.226, 2.917, 24.238], [2.265, 10.332, 15.766], [2.977, 5.579, 23.138], [9.971, 9.458, 24.606], [9.835, 5.915, 17.353], [8.088, 10.21, 18.698], [6.494, 10.212, 20.91], [4.684, 8.726, 16.09], [5.063, 3.673, 16.796], [1.658, 5.503, 16.151], [1.484, 10.098, 13.382], [5.018, 2.482, 18.89], [2.957, 0.163, 21.011], [6.564, 5.004, 13.797], [10.396, 1.636, 17.352], [1.572, 1.886, 15.887], [8.955, 7.355, 15.466], [9.264, 3.742, 17.475], [0.844, 7.768, 14.235], [7.598, 1.972, 17.602]]}, "structure_after_r2SCAN": {"cell_angstrom": [10.5, 10.5, 30.0], "elements": "O O O O O O O O O O Si O O Si O Si O Si Si Si O O Si O Si Si O O O O O O O O O Si Si Si Si O O O O Si Si Si Si O O O O O O Si O Si Si Si O Si Si O O O Si O O O O O O O O O Hf O O Hf O O O O Hf Hf O Hf Hf O O O O O O O Hf Hf Hf O O O Hf O O O O Hf O O O O O Hf Hf O O O O Hf O O O Hf Hf O O Hf Hf O O O Hf O Hf O O Hf Hf O Hf O Hf O O O O Tl Tl Tl Tl O O Tl O Lu Tl Lu O O", "tags": "11111101011001100110110011000111111010000000110010101101010001010100000021221212222211112112111112211221111222121222221121212211222221111121221111111111111111", "positions_angstrom": [[2.708, 6.609, 12.686], [5.626, 7.085, 13.619], [5.731, 0.283, 10.961], [9.501, 9.889, 11.067], [9.613, 5.198, 11.282], [0.499, 5.485, 13.289], [4.453, 9.65, 7.1], [8.962, 3.679, 13.282], [8.537, 1.467, 6.652], [8.636, 7.459, 10.46], [3.395, 5.395, 11.867], [7.376, 3.233, 5.339], [0.946, 4.693, 7.341], [3.592, 2.635, 12.94], [4.19, 9.404, 12.654], [6.876, 3.673, 9.262], [5.668, 2.308, 6.864], [5.289, 0.144, 12.501], [1.787, 3.22, 10.818], [7.638, 4.477, 6.38], [7.37, 4.875, 10.228], [7.0, 2.123, 9.721], [7.037, 1.801, 6.124], [3.736, 7.984, 9.159], [10.176, 4.345, 12.482], [9.456, 0.943, 10.462], [4.227, 7.091, 6.753], [0.634, 2.072, 6.932], [2.06, 8.692, 7.234], [-0.255, 3.842, 15.607], [2.249, 4.759, 10.925], [4.466, 5.914, 10.824], [8.552, 1.852, 15.164], [0.548, 3.127, 11.856], [0.522, 7.725, 11.578], [10.15, 5.696, 7.364], [9.972, 8.427, 10.526], [1.544, 3.213, 7.67], [5.978, 0.838, 9.511], [6.539, 0.26, 5.747], [0.088, 8.867, 9.066], [5.784, 6.479, 8.729], [7.687, 3.846, 7.878], [4.573, 2.698, 7.99], [5.523, 8.332, 12.662], [4.935, 7.158, 9.944], [0.469, 8.68, 7.484], [9.09, 5.178, 6.239], [5.749, 8.019, 11.052], [5.279, 3.87, 8.904], [6.469, 9.657, 13.119], [10.352, 9.984, 6.708], [2.936, 2.265, 11.468], [8.834, 3.413, 14.872], [9.738, 0.863, 8.839], [1.117, 6.977, 12.947], [5.798, 6.813, 7.122], [8.681, 5.849, 10.202], [4.536, 1.378, 8.946], [9.944, 0.983, 7.238], [3.575, 8.362, 7.57], [4.116, 4.218, 12.778], [6.461, 5.6, 6.293], [2.597, 2.61, 14.152], [6.073, 9.755, 6.963], [4.849, 1.576, 13.113], [9.519, 5.755, 8.858], [6.605, 8.215, 6.811], [3.15, 3.108, 7.329], [6.627, 10.364, 8.379], [1.504, 2.949, 9.258], [10.481, 7.232, 6.967], [4.661, 2.077, 22.983], [1.241, 6.307, 19.146], [1.159, 8.798, 24.372], [1.156, 10.052, 22.789], [7.915, 8.09, 19.53], [6.408, 6.214, 23.272], [7.774, 4.463, 15.528], [1.161, 7.327, 22.985], [6.407, 4.839, 24.742], [8.155, 10.054, 22.79], [9.908, 6.216, 23.272], [4.661, 3.547, 24.374], [2.662, 8.83, 20.539], [1.153, 4.893, 20.662], [8.792, 0.979, 17.005], [9.829, 9.802, 16.438], [8.158, 7.33, 22.982], [9.827, 6.027, 21.121], [2.156, 3.322, 20.258], [1.162, 4.801, 22.792], [7.575, 5.287, 18.846], [9.869, 0.734, 21.066], [3.075, 7.23, 19.405], [1.006, 10.046, 20.625], [3.092, 2.023, 19.214], [2.91, 2.399, 24.8], [2.908, 4.84, 24.751], [4.992, 8.211, 19.891], [8.175, 4.556, 20.703], [9.904, 2.401, 24.8], [2.911, 7.651, 24.8], [4.617, 6.193, 18.419], [1.747, 11.023, 18.808], [6.511, 1.753, 19.267], [2.549, 8.322, 17.563], [6.408, 10.091, 24.748], [8.159, 2.082, 22.974], [4.659, 7.329, 22.981], [6.612, 5.981, 21.15], [9.906, 0.964, 23.273], [6.364, 6.799, 19.449], [6.407, 7.648, 24.799], [9.909, 7.65, 24.798], [4.665, 10.054, 22.787], [4.656, 4.802, 22.791], [2.908, 0.965, 23.272], [4.692, 11.065, 19.056], [9.872, 4.067, 19.627], [1.158, 2.077, 22.989], [4.478, 9.951, 20.713], [4.66, 8.798, 24.372], [2.766, 3.035, 17.398], [2.909, 10.092, 24.741], [8.159, 3.548, 24.368], [1.188, 9.795, 17.308], [7.231, 2.889, 20.642], [8.159, 4.806, 22.786], [6.413, 2.398, 24.797], [8.158, 8.799, 24.373], [9.907, 4.842, 24.744], [6.411, 0.962, 23.272], [2.811, 6.082, 21.076], [0.213, 9.008, 18.913], [9.856, 7.281, 19.379], [8.37, 9.89, 20.666], [9.965, 8.668, 21.097], [1.159, 3.55, 24.377], [2.098, 10.845, 15.872], [2.91, 6.212, 23.277], [9.904, 10.092, 24.745], [9.669, 6.453, 17.489], [7.982, 10.773, 18.829], [6.429, 10.796, 21.025], [4.33, 9.606, 16.254], [4.652, 4.339, 17.305], [1.438, 6.122, 16.305], [1.02, 10.299, 13.532], [4.928, 3.063, 18.941], [2.925, 0.814, 21.111], [5.776, 5.307, 14.815], [10.348, 1.946, 17.409], [1.452, 2.412, 15.942], [8.82, 7.75, 15.421], [9.08, 4.256, 17.628], [0.905, 7.887, 14.242], [7.523, 2.532, 17.696]]}, "run_times": ["melt and quench of 2 cells with the learned potential PET-MAD, 64 runs (158 atoms): 1,978 to 5,809 s each on 4 vCPUs (AMD EPYC, Intel Xeon).", "r²SCAN relaxation, 126 runs (158 atoms): 113 to 1,008 s each on 16 vCPUs (AMD EPYC, Intel Xeon).", "HSE06 single point, 3 runs (158 atoms): 393 to 486 s each on 16 vCPUs (AMD EPYC)."]}